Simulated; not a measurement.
{"formula": "NiS3O9", "space_group": "Cc", "property": "surface energy and band edges", "of": {"face": "(3 1 -2)", "terminations": ["O, with O at 0.36 Å and O at 0.51 Å beneath it as cut", "Ni, with O at 0.20 Å, O at 0.58 Å and O at 0.67 Å beneath it as cut"]}, "method": {"name": "r²SCAN+U (U = 2.4 eV on Ni) on a slab", "program": "dft"}, "notes": ["The cut breaks 4.9 Ni–O (2.00 to 2.10 Å) bonds per nm², for the two new faces together.", "The slab's two sides differ, so its energy and stress are their means, and any pair of numbers is in the order of the terminations.", "With a U, the d or f electrons at a face may have several states, and no other was sought.", "The slab is bare and stoichiometric. A learned potential (PET-OMat) chose its cut.", "The remaining notes are on the crystal's structure and ground state.", "In our tests on oxides of divalent Mn or Ni, the gap in r²SCAN with a U was mostly too narrow, by up to 1.8 eV.", "r²SCAN+U can choose the wrong magnetic order, or give one to a crystal that really has none."], "caution": "Some of these results are doubtful; see the notes after them.", "structure": {"cell": {"a": 13.49, "b": 7.14, "c": 9.301, "beta": 126.18}, "sites": [["Ni", "4a", 0, 0.2507, 0], ["S", "4a", 0.1162, 0.435, 0.81], ["S", "4a", 0.2242, -0.034, 0.8054], ["S", "4a", 0.3537, 0.4674, 0.6361], ["O", "4a", 0.0817, 0.2849, 0.6876], ["O", "4a", 0.061, 0.4341, 0.9056], ["O", "4a", 0.1088, 0.3771, 0.2413], ["O", "4a", 0.1651, 0.0857, 0.1205], ["O", "4a", 0.2625, 0.4004, 0.9569], ["O", "4a", 0.2843, 0.3096, 0.6241], ["O", "4a", 0.3558, 0.0635, 0.4207], ["O", "4a", 0.3892, 0.4, 0.277], ["O", "4a", 0.4547, 0.4273, 0.6246]], "relaxed_in": "r²SCAN+U (U = 2.4 eV on Ni)", "starting_structure": "a calculated one from the Alexandria database", "slab": {"atoms": 130, "thickness_A": 17.7, "surface_cell": {"a": 8.41, "b": 12.66, "gamma": 106.3}}}, "values": {"mean_surface_energy_J_per_m2": null, "ionisation_energy_eV": null, "electron_affinity_eV": null}, "ground_state": {"method": "r²SCAN+U", "program": "dft", "energy_above_hull_meV_per_atom": 43, "magnetic_order": "antiferromagnetic"}, "notes_on_the_results": {"notes": ["As cut, the slab has an electric field inside, from a polar cut or from charge that passes between its sides, and it wasn't relaxed. Another termination of this face needn't have one. Such a field tilts a slab's levels, and makes its energy depend on its thickness. So its figures are unreliable, and none is given as a value.", "The remaining notes are on the crystal's structure and ground state.", "The crystal's relaxation moved far from the starting structure."], "on_the_method": {"known_error": "None applies, since it gives no value."}}, "run_times": {"this_property": ["The learned potential PET-OMat, first guess at the structure, which DFT may not use (26 atoms): 16 s on 4 vCPUs (AMD EPYC).", "The learned potential PET-OMat, screening and relaxations of candidate slabs, 6 runs (at most 96 atoms): from 1.8 min (1 face) to 7.5 min (12 faces) on 16 vCPUs, summing to 21 min.", "r²SCAN+U single point, 34 runs (spin-polarised): from 21 s (26 atoms, 36 k-points) to 27 min (130 atoms, 35 k-points, cell with vacuum) on 16 vCPUs, summing to 3.6 h.", "r²SCAN+U single point (26 atoms, 665 k-points, spin-polarised): 13 s on one H100 GPU.", "r²SCAN+U single point (26 atoms, 42 k-points, spin-polarised): 40 s on 4 vCPUs (AMD EPYC).", "r²SCAN+U relaxation in a fixed cell, 4 runs (4 k-points, spin-polarised, cell with vacuum): from 2.3 min (78 atoms, 9 steps) to 20 min (130 atoms, 24 steps) on 16 vCPUs, summing to 29 min.", "r²SCAN+U single point with band energies, 3 runs (spin-polarised): from 22 s (26 atoms, 3×3×3 k-mesh, bands at 1 k-point) to 9.4 min (130 atoms, 6 k-points, bands at 14 k-points, cell with vacuum) on 16 vCPUs (Intel Xeon), summing to 18 min.", "HSE06 single point with band energies (26 atoms, 3×3×3 k-mesh, bands at 3 k-points, spin-polarised): 2.6 min on 16 vCPUs (Intel Xeon).", "HSE06 single point (78 atoms, 4 k-points, spin-polarised, cell with vacuum): 8.4 min on 16 vCPUs (Intel Xeon).", "Together these used 79 vCPU-hours and 13 s of an H100.", "These runs were for 12 cuts of its faces together."]}}